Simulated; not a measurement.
{"material": "TaAl₃ on In₂AsP(001)", "family": "metallic compounds on III–V and II–VI semiconductors", "design": {"semiconductor": "In2AsP", "face": "(001)", "contact": "TaAl3"}, "name": "TaAl₃ on In₂AsP(001)", "semiconductor": "In2AsP", "semiconductor_face": "(001)", "contact": "TaAl3", "contact_structure": "relaxed from COD 4312726", "contact_space_group": "I4/mmm", "spin": "none, so any magnetic order is left out", "terminating_element": null, "segregated_element": null, "method": "Periodic cells of alternating semiconductor and contact, each with two interfaces and its own orientation of the contact, which takes the strain. The learned potential PET-MAD chose each cell's endings and arrangement. Our DFT code then relaxed all but the semiconductor's middle in r²SCAN (PAW, 480 eV). A barrier joins r²SCAN's Fermi level to the bulk's HSE06 band edges through the electrostatic potential in that middle, with spin–orbit coupling in the valence edge. It and the interface energy are means of the cell's two interfaces. The interface energy is against the bulk semiconductor and the strained contact, whose strain energy is the learned potential's, at the chemical potentials given, which are in the middle of any range that is left free, and against the pure element for any added atoms. That with no reservoir has each cell at the potentials that favour it least, of those that the two crystals allow with the difference between the two mixed elements held as given. A relaxation has settled once its forces are under 0.12 eV/Å and the next step promises under 0.03 eV, or once they are under 0.35 eV/Å and two steps have gained under 0.03 eV.", "check_against_measurements": {"summary": "This method failed its comparison with measurements on such contacts. Against 47 published barriers of cleanly laid contacts on III–V crystals, nearly all pure metals and two on an antimony-covered face, it was 0.30 eV off (root mean square), and 0.19 eV too low on average. The difference between two contacts on one crystal was 0.22 eV off, which is worse than the 0.17 eV of predicting none, though the difference between two semiconductors under one metal did beat that. These compounds, the ordered alloys and interface energies are unchecked. So these values are this method's, and aren't known to be a real contact's.", "properties": {}}, "notes": ["with one cell, the barrier is that of the arrangement found, and another search could give a different one", "arsenic's chemical potential is against its layers as r²SCAN relaxed them, which lie much further apart than in grey arsenic", "every interface is clean and at 0 K; the search lets the outer 3 to 4 Å of each crystal mix, which for a reactive metal can take up most or all of the contact, as that may be only 11 Å thick", "the search is short and can miss the lowest arrangement, and the barriers have no image lowering or band bending", "the k-mesh is shifted to leave out the zone's centre, so states at a band's very edge aren't sampled; a negative barrier means that the Fermi level lies in the band, and its size is rough", "VASP supplied the band edges' small steps from the k-mesh to the true extrema, and the spin–orbit shift", "the two mixed elements' chemical potentials differ as the energies of formation of InAs and InP do, or as nearly as the contact allows", "In₂AsP is an ordered crystal, which stands for the alloy with equal parts"], "caution": "Some of these results are doubtful; see the notes after them.", "electron_barrier_eV": -0.12, "hole_barrier_eV": 0.87, "hse06_band_gap_eV": 0.75, "interface_energy_J_per_m2": 0.68, "interface_energy_with_no_reservoir_J_per_m2": 1.2, "values_are": "means over the cells", "cells_without_a_result": 0, "barrier_standard_error_eV": 0.14, "barrier_standard_error_is": "from the 0.14 eV by which such a contact's cells usually scatter", "chemical_potentials_against_the_elements_eV": {"In": -0.37, "As": -0.39, "P": -0.37, "Ta": -0.74, "Al": -0.25}, "cells": [{"contact_face": "(001)", "contact_strains_percent": [-0.9, -1.0], "area_angstrom2": 72.2, "formula": "Al55As20In36P22Ta15", "electron_barrier_eV": -0.12, "hole_barrier_eV": 0.87, "interface_energy_J_per_m2": 0.68, "rough_electron_barriers_at_the_semiconductors_upper_and_lower_faces_from_the_field_in_its_middle_eV": [-0.18, -0.07], "k_mesh": [4, 4, 1], "largest_force_eV_per_angstrom": 0.051, "relaxation_settled": true, "thickest_mixed_layer_angstrom": 0.0, "contact_atoms": 70, "contact_atoms_over_3.6_angstrom_from_the_semiconductors": 50, "structure_from_the_learned_potential": {"lattice_angstrom": [[8.495, 0.0, 0.0], [0.0, 8.496, 0.0], [1.781, 2.882, 44.153]], "species": ["Al", "Al", "Al", "Al", "Al", "Ta", "Ta", "Ta", "Ta", "Ta", "Al", "Al", "Al", "Al", "Al", "Al", "Al", "Al", "Al", "Al", "P", "P", "P", "P", "P", "In", "In", "In", "In", "As", "As", "As", "As", "In", "In", "In", "In", "P", "P", "P", "P", "In", "In", "In", "In", "As", "As", "As", "As", "In", "In", "In", "In", "P", "P", "P", "P", "In", "In", "In", "In", "As", "As", "As", "As", "In", "In", "In", "In", "P", "P", "P", "P", "In", "In", "In", "In", "As", "As", "As", "As", "In", "In", "In", "In", "P", "P", "P", "P", "In", "In", "In", "In", "As", "As", "As", "As", "P", "Al", "Al", "Al", "Al", "Al", "Al", "Al", "Al", "Al", "Al", "Ta", "Ta", "Ta", "Ta", "Ta", "Al", "Al", "Al", "Al", "Al", "Al", "Al", "Al", "Al", "Al", "Al", "Al", "Al", "Al", "Al", "Ta", "Ta", "Ta", "Ta", "Ta", "Al", "Al", "Al", "Al", "Al", "Al", "Al", "Al", "Al", "Al", "Al", "Al", "Al", "Al", "Al"], "cartesian_positions_angstrom": [[2.131, 6.386, -17.929], [5.514, 8.093, -17.914], [7.243, 4.681, -17.914], [0.426, 1.276, -17.905], [3.835, 3.0, -17.904], [8.061, 7.236, -17.831], [4.696, 5.538, -17.83], [2.973, 0.465, -17.81], [1.287, 3.812, -17.809], [6.378, 2.139, -17.807], [3.808, 7.237, -15.792], [0.451, 5.53, -15.791], [1.273, 8.068, -15.773], [2.987, 4.702, -15.773], [6.378, 6.386, -15.768], [7.223, 0.429, -15.77], [5.53, 3.842, -15.77], [4.678, 1.314, -15.753], [8.078, 2.962, -15.752], [2.129, 2.135, -15.684], [5.477, 8.099, -14.291], [7.275, 4.669, -14.289], [2.129, 6.384, -14.274], [0.398, 1.198, -14.198], [3.861, 3.071, -14.2], [4.101, 4.728, -11.963], [0.151, 8.03, -11.966], [4.482, 7.586, -11.862], [8.266, 5.172, -11.862], [1.934, 4.251, -10.587], [2.317, 0.005, -10.585], [6.507, 0.024, -10.466], [6.24, 4.234, -10.469], [6.371, 6.377, -8.912], [6.37, 2.131, -8.933], [2.123, 6.375, -8.974], [2.123, 2.129, -9.004], [8.495, 6.372, -7.501], [8.495, 2.124, -7.501], [4.247, 6.372, -7.501], [4.247, 2.124, -7.501], [0.0, 0.0, -6.048], [8.495, 4.248, -6.048], [4.247, 0.0, -6.048], [4.247, 4.248, -6.048], [6.371, 8.496, -4.501], [6.371, 4.248, -4.501], [2.124, 8.496, -4.501], [2.124, 4.248, -4.501], [6.371, 6.372, -2.952], [6.371, 2.124, -2.952], [2.124, 6.372, -2.952], [2.124, 2.124, -2.952], [8.495, 6.372, -1.5], [8.495, 2.124, -1.5], [4.247, 6.372, -1.5], [4.247, 2.124, -1.5], [0.0, 0.0, -0.047], [8.495, 4.248, -0.047], [4.247, 0.0, -0.047], [4.247, 4.248, -0.047], [6.371, 8.496, 1.5], [6.371, 4.248, 1.5], [2.124, 8.496, 1.5], [2.124, 4.248, 1.5], [6.371, 6.372, 3.048], [6.371, 2.124, 3.048], [2.124, 6.372, 3.048], [2.124, 2.124, 3.048], [8.495, 6.372, 4.501], [8.495, 2.124, 4.501], [4.247, 6.372, 4.501], [4.247, 2.124, 4.501], [0.0, 0.0, 5.954], [8.495, 4.248, 5.954], [4.247, 0.0, 5.954], [4.247, 4.248, 5.954], [6.371, 8.496, 7.501], [6.371, 4.248, 7.501], [2.124, 8.496, 7.501], [2.124, 4.248, 7.501], [6.267, 6.342, 9.026], [6.46, 2.156, 9.027], [2.015, 6.377, 9.043], [2.225, 2.12, 9.042], [0.11, 1.958, 10.484], [4.128, 6.544, 10.507], [8.384, 6.177, 10.518], [4.35, 2.285, 10.542], [7.788, 8.346, 11.768], [4.944, 0.144, 11.847], [4.241, 4.453, 11.97], [0.052, 4.027, 11.997], [2.2, 4.166, 13.898], [5.622, 5.798, 14.034], [7.29, 2.551, 14.044], [0.525, 7.623, 14.078], [3.937, 0.726, 14.208], [3.055, 2.476, 15.654], [1.387, 5.863, 15.67], [4.766, 7.552, 15.714], [7.328, 6.727, 15.716], [2.228, 8.428, 15.72], [5.604, 1.616, 15.717], [8.165, 0.795, 15.723], [3.931, 5.021, 15.734], [0.499, 3.32, 15.74], [6.459, 4.173, 15.755], [3.059, 6.714, 17.726], [1.382, 1.642, 17.728], [8.183, 5.041, 17.735], [4.745, 3.312, 17.738], [6.464, 8.421, 17.744], [0.52, 7.59, 17.844], [3.919, 0.762, 17.851], [2.218, 4.176, 17.849], [5.615, 5.863, 17.862], [7.314, 2.485, 17.863], [0.519, 3.328, 19.922], [5.612, 1.622, 19.923], [2.216, 8.421, 19.922], [7.315, 6.725, 19.922], [3.913, 5.019, 19.923], [6.463, 4.174, 19.923], [3.066, 2.472, 19.926], [8.164, 0.779, 19.921], [4.764, 7.568, 19.923], [1.368, 5.877, 19.923], [0.519, 7.572, 22.036], [5.614, 5.872, 22.037], [2.214, 4.174, 22.035], [7.311, 2.477, 22.036], [3.914, 0.774, 22.036], [8.162, 5.024, 22.043], [4.762, 3.323, 22.044], [1.365, 1.625, 22.041], [6.464, 8.422, 22.042], [3.066, 6.72, 22.043], [1.367, 5.866, 24.157], [6.459, 4.175, 24.156], [3.06, 2.473, 24.155], [8.16, 0.773, 24.151], [4.765, 7.567, 24.156], [7.315, 6.722, 24.155], [3.914, 5.021, 24.159], [0.512, 3.321, 24.155], [5.612, 1.627, 24.156], [2.215, 8.416, 24.156]]}, "structure_relaxed_in_r2scan": {"lattice_angstrom": [[8.495, 0.0, 0.0], [0.0, 8.496, 0.0], [1.788, 2.887, 44.177]], "species": ["Al", "Al", "Al", "Al", "Al", "Ta", "Ta", "Ta", "Ta", "Ta", "Al", "Al", "Al", "Al", "Al", "Al", "Al", "Al", "Al", "Al", "P", "P", "P", "P", "P", "In", "In", "In", "In", "As", "As", "As", "As", "In", "In", "In", "In", "P", "P", "P", "P", "In", "In", "In", "In", "As", "As", "As", "As", "In", "In", "In", "In", "P", "P", "P", "P", "In", "In", "In", "In", "As", "As", "As", "As", "In", "In", "In", "In", "P", "P", "P", "P", "In", "In", "In", "In", "As", "As", "As", "As", "In", "In", "In", "In", "P", "P", "P", "P", "In", "In", "In", "In", "As", "As", "As", "As", "P", "Al", "Al", "Al", "Al", "Al", "Al", "Al", "Al", "Al", "Al", "Ta", "Ta", "Ta", "Ta", "Ta", "Al", "Al", "Al", "Al", "Al", "Al", "Al", "Al", "Al", "Al", "Al", "Al", "Al", "Al", "Al", "Ta", "Ta", "Ta", "Ta", "Ta", "Al", "Al", "Al", "Al", "Al", "Al", "Al", "Al", "Al", "Al", "Al", "Al", "Al", "Al", "Al"], "cartesian_positions_angstrom": [[2.128, 6.383, -17.929], [5.517, 8.087, -17.925], [7.236, 4.679, -17.924], [0.429, 1.281, -17.911], [3.829, 2.989, -17.913], [8.065, 7.235, -17.83], [4.688, 5.531, -17.83], [2.974, 0.448, -17.804], [1.283, 3.822, -17.804], [6.376, 2.136, -17.813], [3.814, 7.227, -15.8], [0.443, 5.538, -15.8], [1.275, 8.072, -15.776], [2.982, 4.693, -15.776], [6.376, 6.383, -15.788], [7.233, 0.437, -15.783], [5.519, 3.833, -15.784], [4.68, 1.299, -15.765], [8.072, 2.97, -15.765], [2.128, 2.134, -15.706], [5.499, 8.093, -14.291], [7.252, 4.671, -14.291], [2.128, 6.382, -14.277], [0.397, 1.218, -14.196], [3.86, 3.049, -14.199], [4.136, 4.728, -11.965], [0.117, 8.027, -11.966], [4.453, 7.548, -11.885], [8.295, 5.207, -11.884], [1.947, 4.235, -10.597], [2.305, 0.02, -10.596], [6.465, 0.036, -10.483], [6.282, 4.217, -10.485], [6.371, 6.374, -8.933], [6.371, 2.126, -8.93], [2.124, 6.374, -8.992], [2.124, 2.127, -9.0], [8.495, 6.372, -7.501], [8.495, 2.124, -7.501], [4.247, 6.372, -7.501], [4.247, 2.124, -7.501], [0.0, 0.0, -6.048], [8.495, 4.248, -6.048], [4.247, 0.0, -6.048], [4.247, 4.248, -6.048], [6.371, 8.496, -4.501], [6.371, 4.248, -4.501], [2.124, 8.496, -4.501], [2.124, 4.248, -4.501], [6.371, 6.372, -2.952], [6.371, 2.124, -2.952], [2.124, 6.372, -2.952], [2.124, 2.124, -2.952], [8.495, 6.372, -1.5], [8.495, 2.124, -1.5], [4.247, 6.372, -1.5], [4.247, 2.124, -1.5], [0.0, 0.0, -0.047], [8.495, 4.248, -0.047], [4.247, 0.0, -0.047], [4.247, 4.248, -0.047], [6.371, 8.496, 1.5], [6.371, 4.248, 1.5], [2.124, 8.496, 1.5], [2.124, 4.248, 1.5], [6.371, 6.372, 3.048], [6.371, 2.124, 3.048], [2.124, 6.372, 3.048], [2.124, 2.124, 3.048], [8.495, 6.372, 4.501], [8.495, 2.124, 4.501], [4.247, 6.372, 4.501], [4.247, 2.124, 4.501], [0.0, 0.0, 5.954], [8.495, 4.248, 5.954], [4.247, 0.0, 5.954], [4.247, 4.248, 5.954], [6.371, 8.496, 7.501], [6.371, 4.248, 7.501], [2.124, 8.496, 7.501], [2.124, 4.248, 7.501], [6.27, 6.343, 9.04], [6.448, 2.155, 9.042], [2.022, 6.382, 9.055], [2.212, 2.116, 9.054], [0.093, 1.986, 10.481], [4.135, 6.53, 10.51], [8.389, 6.216, 10.502], [4.334, 2.266, 10.535], [7.774, 8.378, 11.761], [4.948, 0.127, 11.846], [4.248, 4.432, 11.991], [0.055, 4.07, 12.016], [2.204, 4.166, 13.967], [5.63, 5.827, 14.039], [7.277, 2.518, 14.052], [0.532, 7.607, 14.075], [3.936, 0.74, 14.215], [3.066, 2.486, 15.689], [1.383, 5.854, 15.698], [4.769, 7.558, 15.73], [7.327, 6.726, 15.734], [2.226, 8.428, 15.718], [5.609, 1.615, 15.745], [8.162, 0.785, 15.73], [3.936, 5.025, 15.733], [0.494, 3.311, 15.73], [6.46, 4.173, 15.737], [3.061, 6.722, 17.755], [1.38, 1.626, 17.753], [8.168, 5.029, 17.764], [4.766, 3.314, 17.772], [6.467, 8.415, 17.778], [0.518, 7.577, 17.842], [3.922, 0.769, 17.852], [2.22, 4.174, 17.849], [5.616, 5.868, 17.853], [7.316, 2.472, 17.857], [0.522, 3.324, 19.927], [5.617, 1.622, 19.932], [2.219, 8.42, 19.928], [7.316, 6.722, 19.93], [3.916, 5.021, 19.93], [6.466, 4.171, 19.932], [3.07, 2.472, 19.926], [8.166, 0.774, 19.93], [4.768, 7.568, 19.93], [1.368, 5.873, 19.925], [0.521, 7.569, 22.059], [5.617, 5.868, 22.066], [2.219, 4.173, 22.062], [7.315, 2.476, 22.064], [3.915, 0.774, 22.06], [8.165, 5.022, 22.053], [4.766, 3.322, 22.055], [1.367, 1.625, 22.052], [6.466, 8.42, 22.053], [3.069, 6.72, 22.054], [1.37, 5.869, 24.188], [6.464, 4.174, 24.189], [3.065, 2.476, 24.184], [8.164, 0.775, 24.183], [4.768, 7.566, 24.184], [7.316, 6.72, 24.184], [3.916, 5.021, 24.194], [0.518, 3.323, 24.185], [5.617, 1.627, 24.181], [2.217, 8.417, 24.181]]}}], "notes_on_the_results": {"notes": ["in cell 1 the two interfaces together are rich in the semiconductor's anions, as the search could choose among a face's endings and add atoms; a real contact with fewer to draw on could have another barrier", "at electron barriers under 0.10 eV the Fermi level is inside r²SCAN's own conduction band, whose electrons may hold the barrier up", "the search could add or remove atoms at the chemical potentials given, as if from a reservoir, and the interface energy includes what that gained; had the two crystals been their only source, with pure elements left over or the alloy's proportions shifted, the same cells would give 1.20 J/m², or less if those elements reacted in turn", "along (001) this ordered alloy is a stack of pure planes, and the search tried only three of each face's four endings, so which parent compound's layer meets the contact, and a surplus of up to a plane, may come from that limit or from only a slight preference"]}, "run_times": ["structure search with the learned potential PET-MAD, 2 runs (145 to 148 atoms): 696 to 953 s each on 16 vCPUs (AMD EPYC).", "r²SCAN relaxation in our DFT code (148 atoms): 236 s on 16 vCPUs (AMD EPYC).", "r²SCAN single point in our DFT code (148 atoms): 1,241 s on 16 vCPUs (AMD EPYC)."]}